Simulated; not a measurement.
{"formula": "CaMo3(BO3)4", "space_group": "C2", "property": "magnetic ground state among collinear orders", "method": {"name": "r²SCAN+U (U = 2.7 eV on Mo)", "program": "dft", "known_error": "On oxides and halides with a U in our tests, it told rightly whether a magnet has a net moment or is an antiferromagnet in 158 of 184, missed measured ordered moments by 0.3 μB on average, and gave an order to 10 of 11 that really have none. Its competing phases and elements may have used one too. Put on one zero, their energies agreed within 0.13 meV per atom in nine of ten, but about one magnetic run in fifty ended in another state."}, "notes": ["The moments are spins alone, and a site's is that within a sphere whose radius is about 0.4 of its atom's shortest bond. That holds only a third to three quarters of a 4d or 5d ion's spin.", "A label such as Mo1 counts that element's sites, in the structure's order.", "The gap in r²SCAN+U may be too narrow, but a U on Mo or W can also open a gap in a crystal that is really a metal.", "With a U, an order of the d orbitals can distort a crystal far more than it really does."], "caution": "Some of these results are doubtful; see the notes after them.", "values": {"magnetic_order": "ferromagnetic", "kind_of_order_is_decided_in_this_method": true, "net_moment_μB_per_formula_unit": 8.0, "magnetisation_T": 0.43, "site_moments_μB": {"Mo1": 1.17, "Mo2": 1.75, "O3": 0.03}, "list_of_orders_from_another_structure_or_filling": [{"order": "parallel spins", "energy_meV_per_magnetic_atom": 0}, {"order": "spins opposed in 1/6 of the Mo–Mo pairs at 3.31 Å, 1/6 at 4.50 Å and 1/3 at 4.96 Å", "energy_meV_per_magnetic_atom": 9.1}, {"order": "spins opposed in none of the Mo–Mo pairs at 3.31 Å, 2/3 at 4.50 Å and 2/3 at 4.96 Å", "energy_meV_per_magnetic_atom": 11.0}, {"order": "spins opposed in 1/3 of the Mo–Mo pairs at 3.31 Å, 1/3 at 4.50 Å and 1/3 at 4.96 Å", "energy_meV_per_magnetic_atom": 12.7}, {"order": "spins opposed in all of the Mo–Mo pairs at 3.31 Å, 1/3 at 4.50 Å and 2/3 at 4.96 Å", "energy_meV_per_magnetic_atom": 56}]}, "structure": {"cell": {"a": 7.74, "b": 9.726, "c": 6.263, "beta": 111.65}, "sites": [["Ca", "2a", 0, 0, 0], ["Mo", "2a", 0, 0.4427, 0], ["Mo", "4c", 0.2261, 0.7698, 0.5499], ["B", "2b", 0, 0.0484, 0.5], ["B", "2b", 0, 0.4953, 0.5], ["B", "4c", 0.2204, 0.7223, 0.0563], ["O", "2b", 0, 0.6349, 0.5], ["O", "2b", 0, 0.906, 0.5], ["O", "4c", 0.0638, 0.4243, 0.3539], ["O", "4c", 0.0752, 0.1126, 0.3608], ["O", "4c", 0.1677, 0.7992, 0.1999], ["O", "4c", 0.1959, 0.5826, 0.0224], ["O", "4c", 0.1965, 0.2905, 0.08]], "relaxed_in": "r²SCAN+U (U = 2.7 eV on Mo)", "starting_structure": "a calculated one from the Alexandria database"}, "ground_state": {"method": "r²SCAN+U", "program": "dft", "energy_above_hull_meV_per_atom": 58}, "notes_on_the_results": {"notes": ["By their coarse meshes of k-points, the list's energies can be several meV off.", "The runs in the list of orders had another structure, spin state or filling of the orbitals than the ground state, so their energies don't measure the coupling of its spins.", "The crystal's relaxation began in space group R32 with 20 atoms in the primitive cell, and didn't keep that symmetry.", "This is the lowest state found from ten collinear starts. The list's distances and energies, per Mo, are from rougher runs with fewer k-points, on the structure to which parallel spins first relaxed. With the two compared states relaxed and with the full k-points, the best other state (spins opposed in 1/3 of the pairs at 3.31 Å, all at 4.50 Å and 2/3 at 4.96 Å) lies 1.1 meV per Mo higher. The list leaves out further states, from +18.7 up.", "Parallel spins gain 53 meV per Mo by a distortion that changes the crystal's symmetry, to which an opposed order led, and the comparison allows for that.", "The electrons with a U may settle in several states, and this is the lowest that a search found in this cell. The orbitals with a U have less symmetry than the starting structure, and the atoms were free to follow.", "A U works against bonds between atoms of Mo or W, and favours moments in their place: in our tests with r²SCAN, it removed the pairs of MoO₂'s measured structure, and took the real La₂Mo₂O₇ from 9 to 67 meV per atom above the hull. Here such atoms have moments and lie near enough to bond, so those moments, the structure and any gap may be false, and the crystal may seem more stable than it is."]}}